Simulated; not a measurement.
{"formula": "CuAlCl4", "space_group": "P-42c", "property": "point defect", "of": {"defect": "Mg on Al's site"}, "method": {"name": "HSE06 supercell at one k-point, with the atoms held where r²SCAN left them after a search in PBEsol, and corrected for its size", "program": "VASP 6.6.1, with our DFT code for the band gap and the permittivities, and pydefect 0.10.1 for the correction", "known_error": "Only two deep acceptors' levels were checked, which were 0.06 and 0.13 eV deeper than measured; it binds localised holes less deeply than our study in r²SCAN, by up to 2 eV in the widest gaps."}, "notes": ["Charges from +1 to −1 were calculated, in a supercell of 48 atoms whose images lie 10.9 Å apart. There, at one mean-value k-point, away from Γ, VASP relaxed nine defect structures with PBEsol, and then, with r²SCAN, the best at each charge that the defect held. A relaxation stops, often at its first step in the second functional, once it is predicted to gain under 4 meV more in the first or 8 meV in the second, and that gain is counted. One that runs out of steps may have up to 50 meV left. The size correction (after Kumagai and Oba) uses a static permittivity of 4.1 to 5.4 by axis.", "The remaining notes are on the crystal's structure and ground state.", "r²SCAN puts Cu's and Ag's filled d levels too high, so such a compound's gap is typically 1 to 2 eV too narrow, and can close."], "caution": "Some of these results are doubtful; see the notes after them.", "values": {"stable_charges": null, "transition_levels": null}, "structure": {"cell": {"a": 5.432, "c": 10.016}, "sites": [["Cu", "2e", 0, 0, 0], ["Al", "2b", 0.5, 0, 0.25], ["Cl", "8n", 0.2329, 0.2711, 0.6278]], "relaxed_in": "r²SCAN", "starting_structure": "a calculated one from the Materials Project"}, "ground_state": {"method": "r²SCAN", "program": "our DFT code", "energy_above_hull_meV_per_atom": 0, "magnetic_order": "none"}, "notes_on_the_results": {"notes": ["VASP then ran HSE06 on four of the defect's structures and on the perfect cell, with the atoms held. Those are the states that were stable in r²SCAN or might become so, and the hybrid hasn't tested any other charge. The valence-band top is the perfect cell's highest level, moved by r²SCAN's step from its k-point to the true top, and the gap of 4.5 eV is HSE06's by our DFT code.", "Its levels in HSE06 aren't settled, since not every run finished soundly.", "Counting from the valence-band top, the study from r²SCAN's energies, in the same gap, has (0/−1) at 1.44 eV. That study's energy at a charge of 0 isn't plain r²SCAN's, whose self-interaction tends to spread a carrier. The trapped hole's energy is taken from its orbital, as calculated in the same structure without that carrier.", "These further numbers aren't settled. HSE06 has only a state at a charge of −1, and so no level."]}, "run_times": {"this_property": ["Our DFT code, r²SCAN single point (12 atoms, 36 k-points): 6 s on 4 vCPUs (Intel Xeon 6975P-C).", "Our DFT code, HSE06 single point with band energies (12 atoms, 18 k-points, bands at 1 k-point): 29 s on 16 vCPUs (AMD EPYC).", "Our DFT code, r²SCAN single point with band energies (12 atoms, 64 k-points, bands at 4 k-points): 13 s on 4 vCPUs (AMD EPYC).", "Our DFT code, r²SCAN DFPT Γ-point phonons, permittivity and Born charges with their ground state (12 atoms, 36 k-points, further k-points of its own for the field's response): 62 s on 4 vCPUs (Intel Xeon 6975P-C).", "pydefect, finite-size charge corrections, 14 runs: 2 to 5 s each on 4 vCPUs, summing to 42 s.", "Its runs, timed or not, include those on the perfect crystal, and the semilocal search for the defect's structures."]}}